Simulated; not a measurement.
{"formula": "Sr4ScMoO8", "space_group": "P2/m", "property": "refractive index and optical absorption", "method": {"name": "r²SCAN+U by independent particles, moved to HSE06's gap, without excitons, local fields, phonons or spin–orbit coupling", "program": "dft", "known_error": "We have no test on magnets, and in our tests on 54 other crystals with direct gaps over 1.2 eV, it missed the refractive index measured below the gap by 3% on average."}, "notes": ["Those differ slightly, which adds to the error of any difference between the runs, and can by itself fail a check.", "In a magnet one shift for all transitions is crude, and those within an ion's own shell, which colour many such crystals, are missing.", "The onsets share the error of HSE06's gap. In our one test on a magnet of a 4d or 5d metal HSE06's gap was about 2 eV wider than the measured one, and in 44 magnetic insulators of 3d metals it missed by 0.7 eV on average.", "The remaining notes are on the crystal's structure and ground state.", "The gap in r²SCAN+U may be too narrow, but a U on Mo or W can also open a gap in a crystal that is really a metal.", "r²SCAN+U can choose the wrong magnetic order, or give one to a crystal that really has none.", "A U can give moments to a compound with one d electron that really has none, as it does the metal SrVO₃, and VO₂, whose ions really pair.", "With a U, an order of the d orbitals can distort a crystal far more than it really does."], "caution": "Some of these results are doubtful; see the notes after them.", "structure": {"cell": {"a": 5.594, "b": 5.672, "c": 6.946, "beta": 113.46}, "sites": [["Sr", "2m", 0.3542, 0, 0.7046], ["Sr", "2n", 0.1491, 0.5, 0.2939], ["Sc", "1a", 0, 0, 0], ["Mo", "1e", 0.5, 0.5, 0], ["O", "2m", 0.1695, 0, 0.3297], ["O", "2n", 0.3419, 0.5, 0.6805], ["O", "4o", 0.2574, 0.2566, 0.9963]], "relaxed_in": "r²SCAN+U (U = 2.7 eV on Mo)", "starting_structure": "a guess, made by putting other elements into another crystal's structure, and relaxing or resizing it with learned potentials"}, "values": {"refractive_index_at_long_wavelengths": 2.1, "electronic_permittivity": 4.39, "refractive_index_at_589_nm": 2.15, "refractive_index_at_589_nm_by_polarisation": {"along b": 2.14, "along a": 2.14, "perpendicular to the ab plane": 2.18}, "birefringence_at_long_wavelengths": 0.026, "birefringence_at_589_nm": 0.039, "abbe_number": null, "onset_of_direct_absorption_at_1_per_μm_eV": 2.98, "onset_above_band_gap_eV": 1.91, "onset_of_direct_absorption_at_10_per_μm_eV": 3.54, "direct_absorption_at_589_nm_per_μm": 0.2, "efficiency_of_an_ideal_solar_cell_0.5_μm_thick_by_direct_absorption_percent": 12.2}, "ground_state": {"method": "r²SCAN+U", "program": "dft", "energy_above_hull_meV_per_atom": 7, "magnetic_order": "antiferromagnetic", "kind_of_order_is_decided_in_this_method": false}, "notes_on_the_results": {"notes": ["Every transition is moved up by 0.35 eV, which makes the least direct gap 1.13 eV, as in HSE06. The band gap in HSE06 is 1.07 eV, and without phonons nothing is absorbed between the two.", "The transition across r²SCAN+U's least direct gap is forbidden or nearly so: its Kane energy 2|p|²/m is under 0.01 eV. The first transition at that point whose mean Kane energy is 1 eV or more lies 2.77 eV higher.", "Direct absorption that is under 1 per μm, but can still matter in a thick piece, begins at the least direct gap of 1.13 eV.", "Some polarisation reaches 1 per μm at 1.20 eV, and each has done so by 2.96 eV. But they don't all reach it at once until 3.14 eV.", "Up to 8 eV, the mean ε₂, smoothed, has peaks of 0.26 at 1.4 eV and 3.0 at 4.8 eV.", "Light of 589 nm lies above the direct gap, so the index there is the real part of a complex one, which we haven't tested and which can change fast with the wavelength. The mean index rises by 0.0995 from 656 to 486 nm, for an Abbe number of 11.6, which doesn't count, since the crystal absorbs at or near those wavelengths.", "Sunlight (AM1.5G) offers 44.8 mA/cm² above the band gap of 1.07 eV, of which a film 500 nm thick on a mirror, with no reflection at its front, absorbs 17.5 by direct transitions. With only the radiative loss of a perfect absorber with that gap, a film's efficiency would be 12.2%.", "HSE06 can hold up moments and open a false gap in a compound of a 4d or 5d metal that is really a metal, as many ruthenates and molybdates are.", "The remaining notes are on the crystal's structure and ground state.", "The crystal's structure is within 0.1 Å of space group Cmmm.", "The crystal's relaxation began in space group Cmmm with 14 atoms in the primitive cell, and didn't keep that symmetry.", "The magnetic order is undecided, since the lowest states are too close to rank with confidence.", "The gap depends on the order: in r²SCAN+U and on the same k-points, another state, with a net moment of 1.0 μB per formula unit, has a gap that is 0.11 eV narrower."]}, "run_times": {"this_property": ["HSE06 single point with band energies (28 atoms, 18 k-points, bands at 7 k-points, spin-polarised): 94 s on 16 vCPUs (AMD EPYC).", "PBEsol+U single point, 2 runs (28 atoms, 8 k-points, spin-polarised): 14 to 16 s each on 4 vCPUs (AMD EPYC).", "PBEsol+U search for the lowest filling of the orbitals (28 atoms, 8 k-points, spin-polarised, light settings): 99 s on 4 vCPUs (AMD EPYC).", "HSE06 single point with band energies (28 atoms, 18 k-points, bands at 7 k-points, spin-polarised): 8.3 min on 16 vCPUs (AMD EPYC).", "r²SCAN+U single point with independent-particle optics, 2 runs (28 atoms, 120 k-points, spin-polarised): 84 s (1 k-point for the optics, 97 empty bands) and 34 min (146 empty bands) on 16 vCPUs (AMD EPYC).", "Together these used 12 vCPU-hours."]}}